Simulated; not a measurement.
{"series": "on α-cristobalite SiO₂(101) with 4.9 single silanols per nm²: GeL₄ binds at O–H and loses L as HL", "what_changes": "the ligand L", "about": "These values are gathered from the members' own records, and the series may have further members that aren't given here. A pair of members is compared in the methods that have both. The methods disagree on it if two put it in opposite orders, each by more than any stated margin, and it's otherwise too close to tell if one is within that margin. Signs are counted likewise. A percentage is null where the mean size is within the margin. Agreement between methods doesn't show that they're right.", "quantities": [{"quantity": "the barrier from the lowest earlier minimum on the surface to the saddle, in eV", "methods_and_checks": ["Plane-wave PAW DFT on slabs in VASP 6.6.1, with no zero-point terms. A learned potential proposed the structures, r²SCAN+rVV10 converged them, and any other method is a single point on those. This sort of step missed our check against measurements. Against 4 measured apparent activation energies, of silanes with silica's OH and of water with Al–CH₃, with zero-point terms added, r²SCAN+rVV10 was off by 0.27 eV on average (31% of their mean size), and too low in 2. On the same structures the error was 0.26 eV (30%) in HSE06-D3(BJ), 0.28 eV (33%) in rev-vdW-DF2, 0.48 eV (56%) in RPBE. Of 5 differences over 0.3 eV between those cases, r²SCAN+rVV10 had the right sign in 3, and was off by 0.45 eV (55%) on average. One reference was measured in supercritical CO₂, and one is our slope through two measured rates. No barrier of a metal precursor, or on a nitride, was checked. As a rough test of energies, one molecule's ligand exchanges in r²SCAN+rVV10 released this share of a whole cycle's measured heat, which includes the film's condensation: 72% for Al₂O₃. These checks, and any counts of repeated searches, are from calculations in our DFT code, another code. On our DFT code's structures for 81 cases, VASP's barriers and energies differed from that code's by a mean 0.016 eV in r²SCAN+rVV10 (1.4% of their mean size), by 0.009 eV or less in HSE06-D3(BJ) and RPBE (under 1%), and by 0.031 eV in rev-vdW-DF2 (3%). In the 38 quickest of 64 cases that were repeated whole, r²SCAN+rVV10's values differed by a median 0.013 eV (1%). But three of those searches ended with another path or site, and had values up to fourfold, or 1.5 eV, apart. RPBE has no dispersion term, so can put a state that dispersion binds, as it does a large adsorbed molecule, far too high. The methods' agreement is therefore also counted without it. A value “on a cluster” is a hybrid's on the slab, corrected to the named method on a cluster that is cut from it, and so isn't independent of that hybrid's."], "members": [{"member": "Br", "r²SCAN+rVV10": 0.94, "CCSD(T) on a cluster": 1.09, "HSE06-D3(BJ)": 1.0, "rev-vdW-DF2": 0.93, "RPBE": 1.1, "ωB97M-V on a cluster": 1.02}, {"member": "Cl", "note": "Its own record lists a doubt.", "r²SCAN+rVV10": 0.8, "CCSD(T) on a cluster": 0.92, "HSE06-D3(BJ)": 0.82, "rev-vdW-DF2": 0.8, "RPBE": 1.07, "ωB97M-V on a cluster": 0.84}, {"member": "F", "note": "Only a part of the step has a saddle."}, {"member": "H", "r²SCAN+rVV10": 2.01, "CCSD(T) on a cluster": 2.28, "HSE06-D3(BJ)": 2.04, "rev-vdW-DF2": 1.93, "RPBE": 2.1, "ωB97M-V on a cluster": 2.15}, {"member": "I", "r²SCAN+rVV10": 1.14, "CCSD(T) on a cluster": 1.26, "HSE06-D3(BJ)": 1.14, "rev-vdW-DF2": 1.11, "RPBE": 1.4, "ωB97M-V on a cluster": 1.17}, {"member": "Me", "r²SCAN+rVV10": 1.58, "CCSD(T) on a cluster": 1.87, "HSE06-D3(BJ)": 1.72, "rev-vdW-DF2": 1.48, "RPBE": 1.81, "ωB97M-V on a cluster": 1.73}, {"member": "OEt", "r²SCAN+rVV10": 0.79, "HSE06-D3(BJ)": 0.99, "rev-vdW-DF2": 0.8, "RPBE": 1.28, "ωB97M-V on a cluster": 0.99}, {"member": "OMe", "r²SCAN+rVV10": 0.79, "HSE06-D3(BJ)": 0.93, "rev-vdW-DF2": 0.79, "RPBE": 0.95, "ωB97M-V on a cluster": 0.96}], "agreement": {"margin": 0.03, "all methods but CCSD(T) on a cluster and RPBE and ωB97M-V on a cluster": {"on_each_member's_sign": {"agree": 7, "disagree": 0}, "on_each_pair's_order": {"agree": 17, "disagree": 0, "too_close_to_tell": 4}}, "all methods": {"on_each_member's_sign": {"agree": 7, "disagree": 0}, "on_each_pair's_order": {"agree": 16, "disagree": 2, "too_close_to_tell": 3}}, "HSE06-D3(BJ) against r²SCAN+rVV10": {"on_each_member's_sign": {"agree": 7, "disagree": 0}, "on_each_pair's_order": {"agree": 17, "disagree": 0, "too_close_to_tell": 4}, "mean_difference": 0.0843, "mean_absolute_difference_as_percent_of_the_mean_size": 7.3, "mean_absolute_difference_in_changes_between_members_as_percent_of_their_mean_size": 17.0}, "rev-vdW-DF2 against r²SCAN+rVV10": {"on_each_member's_sign": {"agree": 7, "disagree": 0}, "on_each_pair's_order": {"agree": 18, "disagree": 0, "too_close_to_tell": 3}, "mean_difference": -0.03, "mean_absolute_difference_as_percent_of_the_mean_size": 2.9, "mean_absolute_difference_in_changes_between_members_as_percent_of_their_mean_size": 9.3}, "RPBE against r²SCAN+rVV10": {"on_each_member's_sign": {"agree": 7, "disagree": 0}, "on_each_pair's_order": {"agree": 16, "disagree": 1, "too_close_to_tell": 4}, "mean_difference": 0.237, "mean_absolute_difference_as_percent_of_the_mean_size": 20.6, "mean_absolute_difference_in_changes_between_members_as_percent_of_their_mean_size": 27.2}, "ωB97M-V on a cluster against r²SCAN+rVV10": {"on_each_member's_sign": {"agree": 7, "disagree": 0}, "on_each_pair's_order": {"agree": 17, "disagree": 0, "too_close_to_tell": 4}, "mean_difference": 0.116, "mean_absolute_difference_as_percent_of_the_mean_size": 10.1, "mean_absolute_difference_in_changes_between_members_as_percent_of_their_mean_size": 15.1}, "CCSD(T) on a cluster against r²SCAN+rVV10": {"on_each_member's_sign": {"agree": 5, "disagree": 0}, "on_each_pair's_order": {"agree": 10, "disagree": 0}, "mean_difference": 0.19, "mean_absolute_difference_as_percent_of_the_mean_size": 14.7, "mean_absolute_difference_in_changes_between_members_as_percent_of_their_mean_size": 16.0}}}, {"quantity": "the largest rise on the whole way from the reactants to the products, any desorption included, in eV", "methods_and_checks": ["Plane-wave PAW DFT on slabs in VASP 6.6.1, with no zero-point terms. A learned potential proposed the structures, r²SCAN+rVV10 converged them, and any other method is a single point on those. This sort of step missed our check against measurements. Against 4 measured apparent activation energies, of silanes with silica's OH and of water with Al–CH₃, with zero-point terms added, r²SCAN+rVV10 was off by 0.27 eV on average (31% of their mean size), and too low in 2. On the same structures the error was 0.26 eV (30%) in HSE06-D3(BJ), 0.28 eV (33%) in rev-vdW-DF2, 0.48 eV (56%) in RPBE. Of 5 differences over 0.3 eV between those cases, r²SCAN+rVV10 had the right sign in 3, and was off by 0.45 eV (55%) on average. One reference was measured in supercritical CO₂, and one is our slope through two measured rates. No barrier of a metal precursor, or on a nitride, was checked. As a rough test of energies, one molecule's ligand exchanges in r²SCAN+rVV10 released this share of a whole cycle's measured heat, which includes the film's condensation: 72% for Al₂O₃. These checks, and any counts of repeated searches, are from calculations in our DFT code, another code. On our DFT code's structures for 81 cases, VASP's barriers and energies differed from that code's by a mean 0.016 eV in r²SCAN+rVV10 (1.4% of their mean size), by 0.009 eV or less in HSE06-D3(BJ) and RPBE (under 1%), and by 0.031 eV in rev-vdW-DF2 (3%). In the 38 quickest of 64 cases that were repeated whole, r²SCAN+rVV10's values differed by a median 0.013 eV (1%). But three of those searches ended with another path or site, and had values up to fourfold, or 1.5 eV, apart. RPBE has no dispersion term, so can put a state that dispersion binds, as it does a large adsorbed molecule, far too high. The methods' agreement is therefore also counted without it. A value “on a cluster” is a hybrid's on the slab, corrected to the named method on a cluster that is cut from it, and so isn't independent of that hybrid's."], "members": [{"member": "Br", "r²SCAN+rVV10": 0.94, "CCSD(T) on a cluster": 1.09, "HSE06-D3(BJ)": 1.0, "rev-vdW-DF2": 0.93, "RPBE": 1.41, "ωB97M-V on a cluster": 1.02}, {"member": "Cl", "note": "Its own record lists a doubt.", "r²SCAN+rVV10": 0.8, "CCSD(T) on a cluster": 0.92, "HSE06-D3(BJ)": 0.82, "rev-vdW-DF2": 0.8, "RPBE": 1.34, "ωB97M-V on a cluster": 0.84}, {"member": "F", "r²SCAN+rVV10": 0.63, "CCSD(T) on a cluster": 0.57, "HSE06-D3(BJ)": 0.52, "rev-vdW-DF2": 0.52, "RPBE": 0.8, "ωB97M-V on a cluster": 0.56}, {"member": "H", "r²SCAN+rVV10": 2.01, "CCSD(T) on a cluster": 2.28, "HSE06-D3(BJ)": 2.04, "rev-vdW-DF2": 1.93, "RPBE": 2.21, "ωB97M-V on a cluster": 2.15}, {"member": "I", "r²SCAN+rVV10": 1.14, "CCSD(T) on a cluster": 1.26, "HSE06-D3(BJ)": 1.14, "rev-vdW-DF2": 1.11, "RPBE": 1.72, "ωB97M-V on a cluster": 1.17}, {"member": "Me", "r²SCAN+rVV10": 1.58, "CCSD(T) on a cluster": 1.87, "HSE06-D3(BJ)": 1.72, "rev-vdW-DF2": 1.48, "RPBE": 2.05, "ωB97M-V on a cluster": 1.73}, {"member": "OEt", "r²SCAN+rVV10": 0.79, "HSE06-D3(BJ)": 0.99, "rev-vdW-DF2": 0.8, "RPBE": 1.28, "ωB97M-V on a cluster": 0.99}, {"member": "OMe", "r²SCAN+rVV10": 0.79, "HSE06-D3(BJ)": 0.93, "rev-vdW-DF2": 0.79, "RPBE": 0.95, "ωB97M-V on a cluster": 0.96}], "agreement": {"margin": 0.03, "all methods but CCSD(T) on a cluster and RPBE and ωB97M-V on a cluster": {"on_each_member's_sign": {"agree": 8, "disagree": 0}, "on_each_pair's_order": {"agree": 24, "disagree": 0, "too_close_to_tell": 4}}, "all methods": {"on_each_member's_sign": {"agree": 8, "disagree": 0}, "on_each_pair's_order": {"agree": 24, "disagree": 2, "too_close_to_tell": 2}}, "HSE06-D3(BJ) against r²SCAN+rVV10": {"on_each_member's_sign": {"agree": 8, "disagree": 0}, "on_each_pair's_order": {"agree": 24, "disagree": 0, "too_close_to_tell": 4}, "mean_difference": 0.06, "mean_absolute_difference_as_percent_of_the_mean_size": 8.1, "mean_absolute_difference_in_changes_between_members_as_percent_of_their_mean_size": 22.0}, "rev-vdW-DF2 against r²SCAN+rVV10": {"on_each_member's_sign": {"agree": 8, "disagree": 0}, "on_each_pair's_order": {"agree": 25, "disagree": 0, "too_close_to_tell": 3}, "mean_difference": -0.04, "mean_absolute_difference_as_percent_of_the_mean_size": 3.9, "mean_absolute_difference_in_changes_between_members_as_percent_of_their_mean_size": 10.8}, "RPBE against r²SCAN+rVV10": {"on_each_member's_sign": {"agree": 8, "disagree": 0}, "on_each_pair's_order": {"agree": 25, "disagree": 0, "too_close_to_tell": 3}, "mean_difference": 0.385, "mean_absolute_difference_as_percent_of_the_mean_size": 35.5, "mean_absolute_difference_in_changes_between_members_as_percent_of_their_mean_size": 38.2}, "ωB97M-V on a cluster against r²SCAN+rVV10": {"on_each_member's_sign": {"agree": 8, "disagree": 0}, "on_each_pair's_order": {"agree": 24, "disagree": 0, "too_close_to_tell": 4}, "mean_difference": 0.0925, "mean_absolute_difference_as_percent_of_the_mean_size": 10.1, "mean_absolute_difference_in_changes_between_members_as_percent_of_their_mean_size": 20.1}, "CCSD(T) on a cluster against r²SCAN+rVV10": {"on_each_member's_sign": {"agree": 6, "disagree": 0}, "on_each_pair's_order": {"agree": 15, "disagree": 0}, "mean_difference": 0.148, "mean_absolute_difference_as_percent_of_the_mean_size": 14.2, "mean_absolute_difference_in_changes_between_members_as_percent_of_their_mean_size": 23.6}}}, {"quantity": "the saddle's energy from the gas, in eV", "methods_and_checks": ["Plane-wave PAW DFT on slabs in VASP 6.6.1, with no zero-point terms. A learned potential proposed the structures, r²SCAN+rVV10 converged them, and any other method is a single point on those. This sort of step missed our check against measurements. Against 4 measured apparent activation energies, of silanes with silica's OH and of water with Al–CH₃, with zero-point terms added, r²SCAN+rVV10 was off by 0.27 eV on average (31% of their mean size), and too low in 2. On the same structures the error was 0.26 eV (30%) in HSE06-D3(BJ), 0.28 eV (33%) in rev-vdW-DF2, 0.48 eV (56%) in RPBE. Of 5 differences over 0.3 eV between those cases, r²SCAN+rVV10 had the right sign in 3, and was off by 0.45 eV (55%) on average. One reference was measured in supercritical CO₂, and one is our slope through two measured rates. No barrier of a metal precursor, or on a nitride, was checked. As a rough test of energies, one molecule's ligand exchanges in r²SCAN+rVV10 released this share of a whole cycle's measured heat, which includes the film's condensation: 72% for Al₂O₃. These checks, and any counts of repeated searches, are from calculations in our DFT code, another code. On our DFT code's structures for 81 cases, VASP's barriers and energies differed from that code's by a mean 0.016 eV in r²SCAN+rVV10 (1.4% of their mean size), by 0.009 eV or less in HSE06-D3(BJ) and RPBE (under 1%), and by 0.031 eV in rev-vdW-DF2 (3%). In the 38 quickest of 64 cases that were repeated whole, r²SCAN+rVV10's values differed by a median 0.013 eV (1%). But three of those searches ended with another path or site, and had values up to fourfold, or 1.5 eV, apart. RPBE has no dispersion term, so can put a state that dispersion binds, as it does a large adsorbed molecule, far too high. The methods' agreement is therefore also counted without it. A value “on a cluster” is a hybrid's on the slab, corrected to the named method on a cluster that is cut from it, and so isn't independent of that hybrid's."], "members": [{"member": "Br", "r²SCAN+rVV10": 0.42, "CCSD(T) on a cluster": 0.42, "HSE06-D3(BJ)": 0.3, "rev-vdW-DF2": 0.45, "RPBE": 1.41, "ωB97M-V on a cluster": 0.34}, {"member": "Cl", "note": "Its own record lists a doubt.", "r²SCAN+rVV10": 0.35, "CCSD(T) on a cluster": 0.44, "HSE06-D3(BJ)": 0.31, "rev-vdW-DF2": 0.4, "RPBE": 1.34, "ωB97M-V on a cluster": 0.34}, {"member": "F", "note": "Only a part of the step has a saddle."}, {"member": "H", "r²SCAN+rVV10": 1.78, "CCSD(T) on a cluster": 2.02, "HSE06-D3(BJ)": 1.77, "rev-vdW-DF2": 1.74, "RPBE": 2.21, "ωB97M-V on a cluster": 1.89}, {"member": "I", "r²SCAN+rVV10": 0.47, "CCSD(T) on a cluster": 0.38, "HSE06-D3(BJ)": 0.22, "rev-vdW-DF2": 0.49, "RPBE": 1.72, "ωB97M-V on a cluster": 0.27}, {"member": "Me", "r²SCAN+rVV10": 1.13, "CCSD(T) on a cluster": 1.36, "HSE06-D3(BJ)": 1.21, "rev-vdW-DF2": 1.09, "RPBE": 2.05, "ωB97M-V on a cluster": 1.22}, {"member": "OEt", "r²SCAN+rVV10": -0.58, "HSE06-D3(BJ)": -0.42, "rev-vdW-DF2": -0.45, "RPBE": 1.25, "ωB97M-V on a cluster": -0.39}, {"member": "OMe", "r²SCAN+rVV10": -0.38, "HSE06-D3(BJ)": -0.27, "rev-vdW-DF2": -0.27, "RPBE": 0.87, "ωB97M-V on a cluster": -0.24}], "agreement": {"margin": 0.03, "all methods but CCSD(T) on a cluster and RPBE and ωB97M-V on a cluster": {"on_each_member's_sign": {"agree": 7, "disagree": 0}, "on_each_pair's_order": {"agree": 18, "disagree": 2, "too_close_to_tell": 1}}, "all methods": {"on_each_member's_sign": {"agree": 5, "disagree": 2}, "on_each_pair's_order": {"agree": 17, "disagree": 3, "too_close_to_tell": 1}}, "HSE06-D3(BJ) against r²SCAN+rVV10": {"on_each_member's_sign": {"agree": 7, "disagree": 0}, "on_each_pair's_order": {"agree": 18, "disagree": 2, "too_close_to_tell": 1}, "mean_difference": -0.01, "mean_absolute_difference_as_percent_of_the_mean_size": 15.1, "mean_absolute_difference_in_changes_between_members_as_percent_of_their_mean_size": 17.7}, "rev-vdW-DF2 against r²SCAN+rVV10": {"on_each_member's_sign": {"agree": 7, "disagree": 0}, "on_each_pair's_order": {"agree": 21, "disagree": 0}, "mean_difference": 0.0371, "mean_absolute_difference_as_percent_of_the_mean_size": 8.2, "mean_absolute_difference_in_changes_between_members_as_percent_of_their_mean_size": 8.2}, "RPBE against r²SCAN+rVV10": {"on_each_member's_sign": {"agree": 5, "disagree": 2}, "on_each_pair's_order": {"agree": 20, "disagree": 1}, "mean_difference": 1.09, "mean_absolute_difference_as_percent_of_the_mean_size": 149.9, "mean_absolute_difference_in_changes_between_members_as_percent_of_their_mean_size": 50.1}, "ωB97M-V on a cluster against r²SCAN+rVV10": {"on_each_member's_sign": {"agree": 7, "disagree": 0}, "on_each_pair's_order": {"agree": 18, "disagree": 2, "too_close_to_tell": 1}, "mean_difference": 0.0343, "mean_absolute_difference_as_percent_of_the_mean_size": 16.0, "mean_absolute_difference_in_changes_between_members_as_percent_of_their_mean_size": 16.9}, "CCSD(T) on a cluster against r²SCAN+rVV10": {"on_each_member's_sign": {"agree": 5, "disagree": 0}, "on_each_pair's_order": {"agree": 7, "disagree": 2, "too_close_to_tell": 1}, "mean_difference": 0.094, "mean_absolute_difference_as_percent_of_the_mean_size": 15.7, "mean_absolute_difference_in_changes_between_members_as_percent_of_their_mean_size": 24.9}}}, {"quantity": "the adsorption energy, in eV", "methods_and_checks": ["Plane-wave PAW DFT on slabs in VASP 6.6.1, with no zero-point terms. A learned potential proposed the structures, r²SCAN+rVV10 converged them, and any other method is a single point on those. This sort of step missed our check against measurements. Against 4 measured apparent activation energies, of silanes with silica's OH and of water with Al–CH₃, with zero-point terms added, r²SCAN+rVV10 was off by 0.27 eV on average (31% of their mean size), and too low in 2. On the same structures the error was 0.26 eV (30%) in HSE06-D3(BJ), 0.28 eV (33%) in rev-vdW-DF2, 0.48 eV (56%) in RPBE. Of 5 differences over 0.3 eV between those cases, r²SCAN+rVV10 had the right sign in 3, and was off by 0.45 eV (55%) on average. One reference was measured in supercritical CO₂, and one is our slope through two measured rates. No barrier of a metal precursor, or on a nitride, was checked. As a rough test of energies, one molecule's ligand exchanges in r²SCAN+rVV10 released this share of a whole cycle's measured heat, which includes the film's condensation: 72% for Al₂O₃. These checks, and any counts of repeated searches, are from calculations in our DFT code, another code. On our DFT code's structures for 81 cases, VASP's barriers and energies differed from that code's by a mean 0.016 eV in r²SCAN+rVV10 (1.4% of their mean size), by 0.009 eV or less in HSE06-D3(BJ) and RPBE (under 1%), and by 0.031 eV in rev-vdW-DF2 (3%). In the 38 quickest of 64 cases that were repeated whole, r²SCAN+rVV10's values differed by a median 0.013 eV (1%). But three of those searches ended with another path or site, and had values up to fourfold, or 1.5 eV, apart. RPBE has no dispersion term, so can put a state that dispersion binds, as it does a large adsorbed molecule, far too high. The methods' agreement is therefore also counted without it. A value “on a cluster” is a hybrid's on the slab, corrected to the named method on a cluster that is cut from it, and so isn't independent of that hybrid's."], "members": [{"member": "Br", "r²SCAN+rVV10": -0.53, "CCSD(T) on a cluster": -0.67, "HSE06-D3(BJ)": -0.7, "rev-vdW-DF2": -0.48, "RPBE": 0.31, "ωB97M-V on a cluster": -0.68}, {"member": "Cl", "note": "Its own record lists a doubt.", "r²SCAN+rVV10": -0.45, "CCSD(T) on a cluster": -0.48, "HSE06-D3(BJ)": -0.51, "rev-vdW-DF2": -0.39, "RPBE": 0.27, "ωB97M-V on a cluster": -0.5}, {"member": "F", "r²SCAN+rVV10": -0.74, "CCSD(T) on a cluster": -0.47, "HSE06-D3(BJ)": -0.53, "rev-vdW-DF2": -0.47, "RPBE": 0.29, "ωB97M-V on a cluster": -0.59}, {"member": "H", "r²SCAN+rVV10": -0.23, "CCSD(T) on a cluster": -0.26, "HSE06-D3(BJ)": -0.27, "rev-vdW-DF2": -0.2, "RPBE": 0.11, "ωB97M-V on a cluster": -0.26}, {"member": "I", "r²SCAN+rVV10": -0.67, "CCSD(T) on a cluster": -0.87, "HSE06-D3(BJ)": -0.93, "rev-vdW-DF2": -0.63, "RPBE": 0.32, "ωB97M-V on a cluster": -0.9}, {"member": "Me", "r²SCAN+rVV10": -0.45, "CCSD(T) on a cluster": -0.51, "HSE06-D3(BJ)": -0.51, "rev-vdW-DF2": -0.39, "RPBE": 0.24, "ωB97M-V on a cluster": -0.51}, {"member": "OEt", "r²SCAN+rVV10": -1.37, "HSE06-D3(BJ)": -1.41, "rev-vdW-DF2": -1.25, "RPBE": -0.03, "ωB97M-V on a cluster": -1.38}, {"member": "OMe", "r²SCAN+rVV10": -1.17, "HSE06-D3(BJ)": -1.2, "rev-vdW-DF2": -1.06, "RPBE": -0.08, "ωB97M-V on a cluster": -1.19}], "agreement": {"margin": 0.03, "all methods but CCSD(T) on a cluster and RPBE and ωB97M-V on a cluster": {"on_each_member's_sign": {"agree": 8, "disagree": 0}, "on_each_pair's_order": {"agree": 23, "disagree": 2, "too_close_to_tell": 3}}, "all methods": {"on_each_member's_sign": {"agree": 1, "disagree": 6, "too_close_to_tell": 1}, "on_each_pair's_order": {"agree": 12, "disagree": 13, "too_close_to_tell": 3}}, "HSE06-D3(BJ) against r²SCAN+rVV10": {"on_each_member's_sign": {"agree": 8, "disagree": 0}, "on_each_pair's_order": {"agree": 23, "disagree": 2, "too_close_to_tell": 3}, "mean_difference": -0.0562, "mean_absolute_difference_as_percent_of_the_mean_size": 15.5, "mean_absolute_difference_in_changes_between_members_as_percent_of_their_mean_size": 32.3}, "rev-vdW-DF2 against r²SCAN+rVV10": {"on_each_member's_sign": {"agree": 8, "disagree": 0}, "on_each_pair's_order": {"agree": 25, "disagree": 1, "too_close_to_tell": 2}, "mean_difference": 0.0925, "mean_absolute_difference_as_percent_of_the_mean_size": 13.2, "mean_absolute_difference_in_changes_between_members_as_percent_of_their_mean_size": 18.0}, "RPBE against r²SCAN+rVV10": {"on_each_member's_sign": {"agree": 1, "disagree": 6, "too_close_to_tell": 1}, "on_each_pair's_order": {"agree": 12, "disagree": 11, "too_close_to_tell": 5}, "mean_difference": 0.88, "mean_absolute_difference_as_percent_of_the_mean_size": 125.5, "mean_absolute_difference_in_changes_between_members_as_percent_of_their_mean_size": 80.1}, "ωB97M-V on a cluster against r²SCAN+rVV10": {"on_each_member's_sign": {"agree": 8, "disagree": 0}, "on_each_pair's_order": {"agree": 25, "disagree": 2, "too_close_to_tell": 1}, "mean_difference": -0.05, "mean_absolute_difference_as_percent_of_the_mean_size": 12.5, "mean_absolute_difference_in_changes_between_members_as_percent_of_their_mean_size": 27.8}, "CCSD(T) on a cluster against r²SCAN+rVV10": {"on_each_member's_sign": {"agree": 6, "disagree": 0}, "on_each_pair's_order": {"agree": 10, "disagree": 3, "too_close_to_tell": 2}, "mean_difference": -0.0317, "mean_absolute_difference_as_percent_of_the_mean_size": 23.8, "mean_absolute_difference_in_changes_between_members_as_percent_of_their_mean_size": 82.4}}}, {"quantity": "the reaction energy, in eV", "methods_and_checks": ["Plane-wave PAW DFT on slabs in VASP 6.6.1, with no zero-point terms. A learned potential proposed the structures, r²SCAN+rVV10 converged them, and any other method is a single point on those. This sort of step missed our check against measurements. Against 4 measured apparent activation energies, of silanes with silica's OH and of water with Al–CH₃, with zero-point terms added, r²SCAN+rVV10 was off by 0.27 eV on average (31% of their mean size), and too low in 2. On the same structures the error was 0.26 eV (30%) in HSE06-D3(BJ), 0.28 eV (33%) in rev-vdW-DF2, 0.48 eV (56%) in RPBE. Of 5 differences over 0.3 eV between those cases, r²SCAN+rVV10 had the right sign in 3, and was off by 0.45 eV (55%) on average. One reference was measured in supercritical CO₂, and one is our slope through two measured rates. No barrier of a metal precursor, or on a nitride, was checked. As a rough test of energies, one molecule's ligand exchanges in r²SCAN+rVV10 released this share of a whole cycle's measured heat, which includes the film's condensation: 72% for Al₂O₃. These checks, and any counts of repeated searches, are from calculations in our DFT code, another code. On our DFT code's structures for 81 cases, VASP's barriers and energies differed from that code's by a mean 0.016 eV in r²SCAN+rVV10 (1.4% of their mean size), by 0.009 eV or less in HSE06-D3(BJ) and RPBE (under 1%), and by 0.031 eV in rev-vdW-DF2 (3%). In the 38 quickest of 64 cases that were repeated whole, r²SCAN+rVV10's values differed by a median 0.013 eV (1%). But three of those searches ended with another path or site, and had values up to fourfold, or 1.5 eV, apart. RPBE has no dispersion term, so can put a state that dispersion binds, as it does a large adsorbed molecule, far too high. The methods' agreement is therefore also counted without it. A value “on a cluster” is a hybrid's on the slab, corrected to the named method on a cluster that is cut from it, and so isn't independent of that hybrid's."], "members": [{"member": "Br", "note": "In RPBE another of its products lies lower.", "r²SCAN+rVV10": 0.09, "HSE06-D3(BJ)": -0.04, "rev-vdW-DF2": 0.15, "RPBE": 0.68}, {"member": "Cl", "note": "Its own record lists a doubt.", "r²SCAN+rVV10": 0.03, "CCSD(T) on a cluster": -0.2, "HSE06-D3(BJ)": -0.1, "rev-vdW-DF2": 0.09, "RPBE": 0.43, "ωB97M-V on a cluster": -0.14}, {"member": "F", "r²SCAN+rVV10": -0.17, "CCSD(T) on a cluster": -0.26, "HSE06-D3(BJ)": -0.23, "rev-vdW-DF2": -0.09, "RPBE": 0.15, "ωB97M-V on a cluster": -0.21}, {"member": "H", "r²SCAN+rVV10": -0.21, "CCSD(T) on a cluster": -0.26, "HSE06-D3(BJ)": -0.19, "rev-vdW-DF2": -0.22, "RPBE": 0.06, "ωB97M-V on a cluster": -0.25}, {"member": "I", "note": "In RPBE another of its products lies lower.", "r²SCAN+rVV10": 0.09, "HSE06-D3(BJ)": -0.07, "rev-vdW-DF2": 0.16, "RPBE": 0.76}, {"member": "Me", "r²SCAN+rVV10": -1.16, "CCSD(T) on a cluster": -1.22, "HSE06-D3(BJ)": -1.17, "rev-vdW-DF2": -1.09, "RPBE": -0.57, "ωB97M-V on a cluster": -1.22}, {"member": "OEt", "note": "In RPBE another of its products lies lower.", "r²SCAN+rVV10": -1.0, "HSE06-D3(BJ)": -1.1, "rev-vdW-DF2": -0.91, "RPBE": -0.02}, {"member": "OMe", "r²SCAN+rVV10": -0.82, "HSE06-D3(BJ)": -0.92, "rev-vdW-DF2": -0.75, "RPBE": -0.13}], "agreement": {"margin": 0.03, "all methods but RPBE and CCSD(T) on a cluster and ωB97M-V on a cluster": {"on_each_member's_sign": {"agree": 5, "disagree": 3}, "on_each_pair's_order": {"agree": 25, "disagree": 1, "too_close_to_tell": 2}}, "all methods": {"on_each_member's_sign": {"agree": 2, "disagree": 5, "too_close_to_tell": 1}, "on_each_pair's_order": {"agree": 24, "disagree": 2, "too_close_to_tell": 2}}, "HSE06-D3(BJ) against r²SCAN+rVV10": {"on_each_member's_sign": {"agree": 5, "disagree": 2, "too_close_to_tell": 1}, "on_each_pair's_order": {"agree": 25, "disagree": 1, "too_close_to_tell": 2}, "mean_difference": -0.0838, "mean_absolute_difference_as_percent_of_the_mean_size": 19.9, "mean_absolute_difference_in_changes_between_members_as_percent_of_their_mean_size": 12.3}, "rev-vdW-DF2 against r²SCAN+rVV10": {"on_each_member's_sign": {"agree": 7, "disagree": 0, "too_close_to_tell": 1}, "on_each_pair's_order": {"agree": 27, "disagree": 0, "too_close_to_tell": 1}, "mean_difference": 0.0612, "mean_absolute_difference_as_percent_of_the_mean_size": 14.3, "mean_absolute_difference_in_changes_between_members_as_percent_of_their_mean_size": 4.9}, "RPBE against r²SCAN+rVV10": {"on_each_member's_sign": {"agree": 4, "disagree": 2, "too_close_to_tell": 2}, "on_each_pair's_order": {"agree": 26, "disagree": 1, "too_close_to_tell": 1}, "mean_difference": 0.564, "mean_absolute_difference_as_percent_of_the_mean_size": 126.3, "mean_absolute_difference_in_changes_between_members_as_percent_of_their_mean_size": 45.4}, "CCSD(T) on a cluster against r²SCAN+rVV10": {"on_each_member's_sign": {"agree": 3, "disagree": 0, "too_close_to_tell": 1}, "on_each_pair's_order": {"agree": 5, "disagree": 0, "too_close_to_tell": 1}, "mean_difference": -0.108, "mean_absolute_difference_as_percent_of_the_mean_size": 27.4, "mean_absolute_difference_in_changes_between_members_as_percent_of_their_mean_size": 15.8}, "ωB97M-V on a cluster against r²SCAN+rVV10": {"on_each_member's_sign": {"agree": 3, "disagree": 0, "too_close_to_tell": 1}, "on_each_pair's_order": {"agree": 6, "disagree": 0}, "mean_difference": -0.0775, "mean_absolute_difference_as_percent_of_the_mean_size": 19.7, "mean_absolute_difference_in_changes_between_members_as_percent_of_their_mean_size": 11.4}}}]}